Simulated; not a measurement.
{"formula": "Nd3WO6(BO3)", "space_group": "P6_3", "property": "lattice thermal conductivity", "of": {"temperature_K": 600}, "method": {"name": "the phonons' Boltzmann equation with three-phonon, four-phonon and isotope scattering, and wave-like tunnelling between branches, on forces from r²SCAN", "program": "Our DFT code, phono3py 4.13 and FourPhonon 1.3, with our own scripts for the force constants", "known_error": "In our test of r²SCAN near 300 K on 7 crystals with such strongly damped phonons, it was typically a factor of 1.4 from the measured value, and mostly too low."}, "notes": ["The crystal is taken as perfectly ordered, and any mixing of its elements on one kind of site, as in a solid solution, would usually lower the conductivity, and greatly if their masses differ widely.", "The conductivity is a mean over directions, for the perfect lattice as it is at 0 K, whether or not that survives to this temperature.", "The force constants were fitted to the forces in 50 randomly displaced supercells, with Born charges found by perturbation theory in our DFT code with r²SCAN.", "The strongest bonds set the cubic forces' share, which says little of a loosely held atom.", "The carriers' medians are weighted by the heat that each mode carries, and that of the free path needn't be the product of the other two. These medians follow whichever modes still carry the heat, so more scattering can raise them.", "Branches are counted from the lowest at each wavevector.", "The phonons' mesh has 225 wavevectors, and a listed mode's share of the heat is that of all its equivalent wavevectors together. The modes nearest Γ also stand for the longer waves that the mesh misses, so their shares, and those of the lowest frequencies, depend on the mesh.", "Tunnelling between branches is in the conductivity, and is left out of the shares of the heat and of the medians.", "The 4f levels of Nd, which scatter phonons and hold heat in a real crystal, are left out.", "An element's sites are numbered in the order in which the structure lists them.", "Wavevectors q are in the reciprocal axes of the conventional cell.", "Our tests of these vibrations against measurement had no crystal with a partly filled 4f shell in the core.", "The values leave out spin–orbit coupling.", "The remaining notes are on the crystal's structure and ground state.", "Nd is calculated as trivalent, with its 4f electrons held in the core, so their moment and levels are left out. Its PAW file is pslibrary's, regenerated with an added f projector that was set by agreement with VASP.", "The gap in r²SCAN is usually too narrow, but the 4f levels that are left out, above all Pr's and Tb's, can really lie inside a wide gap, and make the real one narrower still.", "The ground state's values with spin–orbit coupling are our DFT code's without it, plus the changes that VASP finds in r²SCAN, since our DFT code can't add it with our PAW files that hold 4f electrons in the core."], "caution": "Some of these results are doubtful; see the notes after them.", "values": {"conductivity_W_per_m_K": 1.6, "conductivity_by_axis_W_per_m_K": {"a": 1.6, "b": 1.6, "c": 1.7}, "isotopically_pure_conductivity_W_per_m_K": 1.7, "conductivity_in_100_nm_grains_W_per_m_K": 1.4, "conductivity_by_axis_within_one_100_nm_grain_W_per_m_K": {"a": 1.4, "b": 1.4, "c": 1.5}, "frequency_below_which_heat_is_carried_in_100_nm_grains_cm-1": {"50%": 50, "90%": 242}, "percent_of_heat_by_the_lowest_three_branches_in_100_nm_grains": 73, "lattice_thermal_diffusivity_mm2_per_s": 0.56, "isochoric_heat_capacity_MJ_per_m3_K": 2.88, "heat_carriers": {"median_free_path_nm": 13, "median_speed_km_per_s": 2.7, "median_lifetime_ps": 4.4, "percent_of_heat_capacity_that_carries_half_the_heat": 0.48}, "frequency_below_which_heat_is_carried_cm-1": {"50%": 47, "90%": 174}, "percent_of_heat_by_frequency_cm-1": {"0 to 50": 57, "50 to 100": 26, "100 to 150": 6, "150 to 200": 2, "200 to 250": 1, "250 to 300": 1, "300 to 350": 1, "350 to 400": 0, "over 400": 5}, "percent_of_heat_by_branch": {"1": 26, "2": 34, "3": 17, "4": 2, "5": 1, "6": 1, "7 to 84": 18}, "modes_that_carry_the_most_heat": [{"branch": 2, "at": "q = (1/5, 0, 1/9)", "equivalent_wavevectors": 12, "frequency_cm-1": 33, "speed_km_per_s": 2.7, "lifetime_ps": 14, "percent_of_heat": 9.4}, {"branch": 1, "at": "q = (1/5, 0, 1/9)", "equivalent_wavevectors": 12, "frequency_cm-1": 32, "speed_km_per_s": 2.9, "lifetime_ps": 9.8, "percent_of_heat": 7.4}, {"branch": 2, "at": "q = (1/5, 0, 0)", "equivalent_wavevectors": 6, "frequency_cm-1": 27, "speed_km_per_s": 2.8, "lifetime_ps": 15, "percent_of_heat": 6.8}, {"branch": 1, "at": "q = (1/5, 0, 0)", "equivalent_wavevectors": 6, "frequency_cm-1": 25, "speed_km_per_s": 2.9, "lifetime_ps": 14, "percent_of_heat": 6.7}, {"branch": 3, "at": "q = (1/5, 0, 0)", "equivalent_wavevectors": 6, "frequency_cm-1": 48, "speed_km_per_s": 5.0, "lifetime_ps": 4.5, "percent_of_heat": 6.4}, {"branch": 3, "at": "q = (1/5, 0, 1/9)", "equivalent_wavevectors": 12, "frequency_cm-1": 58, "speed_km_per_s": 4.6, "lifetime_ps": 2.6, "percent_of_heat": 4.9}, {"branch": 3, "at": "q = (0, 0, 1/9)", "equivalent_wavevectors": 2, "frequency_cm-1": 36, "speed_km_per_s": 5.3, "lifetime_ps": 8.5, "percent_of_heat": 3.5}, {"branch": 2, "at": "q = (1/5, 0, 2/9)", "equivalent_wavevectors": 12, "frequency_cm-1": 46, "speed_km_per_s": 2.7, "lifetime_ps": 5.8, "percent_of_heat": 2.9}], "heat_capacity_weighted_anharmonic_linewidth_percent_of_frequency": 5.2, "cubic_forces_at_classical_thermal_displacements_percent_of_harmonic": 20, "four_phonon_percent_of_heat_carrying_phonons_scattering": 13, "tunnelling_percent_of_conductivity": 36}, "structure": {"cell": {"a": 8.709, "c": 5.532}, "sites": [["Nd", "6c", 0.0841, 0.3589, 0], ["W", "2b", "1/3", "2/3", 0.4588], ["B", "2a", 0, 0, 0.3425], ["O", "6c", 0.046, 0.1755, 0.3505], ["O", "6c", 0.1389, 0.621, 0.2329], ["O", "6c", 0.2003, 0.7288, 0.6615]], "relaxed_in": "r²SCAN", "starting_structure": "a calculated one from the Materials Project"}, "ground_state": {"method": "r²SCAN", "program": "our DFT code", "energy_above_hull_meV_per_atom": 0, "magnetic_order_without_4f_moments": "none"}, "notes_on_the_results": {"notes": ["The conductivity would be 11% higher without four-phonon scattering, and unchanged in the relaxation-time approximation.", "Our own correction for the longest sound waves, which phono3py's mesh samples poorly, gives 12% of the conductivity.", "The grains' walls are taken to scatter every phonon. The conductivity in grains includes 0.58 W/(m K) of tunnelling, which was calculated again with the walls' scattering added to the modes' widths. The values by axis within one grain include tunnelling.", "Tunnelling isn't calculated again for the mean values without four-phonon scattering and with one isotope of each element, but is held at 0.58 W/(m K).", "By the fitted force constants, the lowest optical mode at Γ is 85 cm⁻¹, moving the atoms mostly perpendicular to c, with 57% of its kinetic energy on Nd and 39% on O (35% on O3); and the lowest mode of the waves that double the cell, at M, is 59 cm⁻¹, with 57% of its kinetic energy on Nd, 21% on O and 20% on W. A mode can be low because its atoms are heavy, so these shares needn't show which atom is held most loosely.", "At 600 K its phonons are strongly damped. Heat then also shifts their frequencies, which is left out, and can change the value by a third or more.", "A separate calculation of its harmonic spectrum, by frozen waves, found no imaginary mode at its own wavevectors."]}, "run_times": {"this_property": ["Drawing of randomly displaced supercells: 3 s on 4 vCPUs (AMD EPYC).", "Our DFT code, r²SCAN single point, 54 runs: from 11 s (112 atoms, 2 k-points) to 47 s (140 atoms, 2×2×2 k-mesh) on 16 vCPUs (AMD EPYC), summing to 18 min.", "Our DFT code, r²SCAN DFPT permittivity and Born charges with their ground state (28 atoms, 36 k-points, 4×4×4 k-mesh for the field's response in a reduced basis): 2.9 min on 16 vCPUs (AMD EPYC).", "phono3py and FourPhonon, phonon Boltzmann transport with three-phonon scattering and randomly sampled four-phonon processes, after a fit of force constants to given forces (28 atoms, 225 three-phonon q-points): 4.3 min on 16 vCPUs (AMD EPYC).", "Together these used 6.8 vCPU-hours."]}}